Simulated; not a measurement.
{"formula": "SiO2", "space_group": "Cmcm", "property": "spin–orbit splittings at the band edges", "method": {"name": "r²SCAN with spin–orbit coupling", "program": "dft", "known_error": "In our tests on 11 semiconductors with no atom heavier than tellurium, r²SCAN's split-off energies were typically 5% under the measured ones (in Carrier and Wei, arXiv:cond-mat/0403409), while its gaps are usually too narrow, and its spin splittings have had only one test against measurement (Sakano et al., arXiv:1205.3005)."}, "notes": ["The bands, and so the gap, were made self-consistent with spin–orbit coupling, with no atom moved.", "The crystal has an inversion, which with time reversal keeps every level twofold, so no band's spins are split.", "Coordinates of k are in the reciprocal axes of the conventional cell.", "The remaining notes are on the crystal's structure and ground state.", "The gap in r²SCAN is typically 20 to 30% too narrow, by our tests."], "caution": "The crystal's structure or ground state is in some doubt; see the notes after the results.", "structure": {"cell": {"a": 14.033, "b": 17.789, "c": 5.235}, "sites": [["Si", "4c", 0, 0.1221, 0.25], ["Si", "4c", 0, 0.7731, 0.25], ["Si", "8g", 0.2044, 0.0483, 0.25], ["Si", "8g", 0.2063, 0.7108, 0.25], ["O", "8d", 0.25, 0.25, 0], ["O", "8e", 0.2296, 0, 0], ["O", "8f", 0, 0.1743, 0.5002], ["O", "8g", 0.0923, 0.7197, 0.25], ["O", "8g", 0.0925, 0.0689, 0.25], ["O", "8g", 0.2312, 0.6229, 0.25]], "relaxed_in": "r²SCAN", "starting_structure": "a calculated one from the Materials Project"}, "values": {"r²SCAN_gap_without_the_coupling_eV": 6.17, "r²SCAN_gap_with_the_coupling_eV": 6.17, "valence_top_at": "zone-boundary point k = (0, 1, 0)", "conduction_bottom_at": "Γ", "valence_spin_splitting_meV": 0, "valence_spin_splitting_coefficient_α_eV_Å": 0, "conduction_spin_splitting_meV": 0, "conduction_spin_splitting_coefficient_α_eV_Å": 0}, "measured": ["Measured on SiO2 (quartz, P3121): band gap 9.0 eV (approximate).", "Measured on SiO2 (phase not stated): band gap 9.0 eV (indirect).", "Measured on SiO2 (amorphous, fused silica): band gap 8.9 eV."], "ground_state": {"method": "r²SCAN", "program": "dft", "energy_above_hull_meV_per_atom": 20, "magnetic_order": "none"}, "notes_on_the_results": {"notes": ["Without the coupling, neither edge is a threefold level that lies clear of the other bands, so no split-off energy is given.", "The remaining notes are on the crystal's structure and ground state.", "The crystal lies 20 meV per atom above another structure of this formula, a measured one (COD 9005017) in space group P3_221."]}, "run_times": {"this_property": ["r²SCAN+SOC single point with band energies (36 atoms, 16 k-points, with a search for the band edges over many further k-points): 40 s on 16 vCPUs (AMD EPYC)."]}}